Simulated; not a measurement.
{"formula": "MgCd2Se2S", "space_group": "Cmc2_1", "property": "relaxed structure and formation energy", "method": {"name": "r²SCAN+rVV10", "program": "dft", "known_error": "On compounds with a large volume per atom in our tests, it missed measured formation enthalpies by 0.06 eV per atom and volumes by 1.7% on average. Its competing phases and elements may have used any of our builds. Put on one zero, their energies agreed within 0.13 meV per atom in nine of ten, but about one magnetic run in fifty ended in another state."}, "notes": ["A learned potential took the relaxation's first steps, and DFT finished it. No distortion of lower symmetry was looked for, except any that an order of spins or orbitals brings, so the crystal may be unstable against one.", "The hull is built from a list of measured and predicted phases of these elements, in the same method. Most of those were relaxed by a learned potential and then loosely by DFT, which in a few left the potential's cell as it was.", "Our list of phases has no other structure of this formula, so none was compared.", "The gap in r²SCAN+rVV10 is typically 20 to 30% too narrow, by our tests."], "values": {"formation_energy_eV_per_atom": -1.008, "energy_above_hull_meV_per_atom": 42, "cohesive_energy_eV_per_atom": 3.17, "band_gap_eV": 1.96, "gap_is_direct": true, "least_direct_gap_eV": 1.96, "density_g_per_cm3": 4.61, "volume_Å3_per_atom": 26.34, "magnetic_order": "none", "dimensions_of_bonding": 3, "is_polar": true, "nearest_neighbours_Å": {"Mg–S": 2.44, "Cd–S": 2.54, "Mg–Se": 2.56}, "neighbours": {"Mg": "2 S at 2.44 Å and 2 Se at 2.56 Å [MgS₂Se₂ tetrahedron, angles 105 to 114°]", "Cd": "1 S at 2.54 Å and 3 Se (2 at 2.64 and 1 at 2.65 Å) [CdSSe₃ tetrahedron]", "Se": "1 Mg at 2.56 Å and 3 Cd (2 at 2.64 and 1 at 2.65 Å)", "S": "2 Mg at 2.44 Å and 2 Cd at 2.54 Å"}, "lowest_mixture_of_other_formulas": [{"formula": "CdSe", "space_group": "P6_3mc", "share_of_atoms": 0.667, "formation_energy_eV_per_atom": -0.726, "structure_is_from": "the Materials Project"}, {"formula": "MgS", "space_group": "Fm-3m", "share_of_atoms": 0.333, "formation_energy_eV_per_atom": -1.699, "structure_is_from": "the Materials Project"}], "energy_above_that_mixture_meV_per_atom": 42}, "structure": {"cell": {"a": 12.679, "b": 7.286, "c": 6.844}, "sites": [["Mg", "4a", 0, 0.153, 0], ["Cd", "8b", 0.1608, 0.3266, 0.4818], ["Se", "8b", 0.1607, 0.327, 0.869], ["S", "4a", 0, 0.1538, 0.3571]], "relaxed_in": "r²SCAN+rVV10", "before_relaxation": {"source": "a calculated one from the Alexandria database", "space_group": "Cmc2_1", "cell": {"a": 12.822, "b": 7.382, "c": 6.944}, "sites": [["Mg", "4a", 0, 0.1529, 0], ["Cd", "8b", 0.1607, 0.3261, 0.4817], ["Se", "8b", 0.1604, 0.3274, 0.8681], ["S", "4a", 0, 0.1526, 0.3559]]}}, "notes_on_the_results": {"notes": ["Through its 2 Se and 2 S, Mg shares corners with 2 Mg (Mg–S–Mg 113°) and 10 Cd. Through its 3 Se and 1 S, Cd shares corners with 5 Mg and 7 Cd (Cd–S/Se–Cd 107 to 109°).", "The formation energy is relative to hcp Mg, hcp Cd, trigonal Se and orthorhombic S₈.", "No moments survive from a start with parallel spins.", "The band gap is direct, at Γ."]}, "run_times": {"relaxation_and_ground_state": ["The learned potential PET-MAD, first guess at the structure, which DFT may not use (12 atoms): 14 s on 4 vCPUs (Intel Xeon).", "r²SCAN+rVV10 single point, 2 runs (12 atoms): 24 s (120 k-points) and 25 s (36 k-points, spin-polarised) on 4 vCPUs (AMD EPYC).", "r²SCAN+rVV10 relaxation (12 atoms, 36 k-points, 5 steps): 9 s on 16 vCPUs (AMD EPYC).", "r²SCAN+rVV10 single point with band energies (12 atoms, 36 k-points, bands at 55 k-points): 11 s on 16 vCPUs (AMD EPYC).", "r²SCAN+rVV10 single point with band energies (12 atoms, 36 k-points, bands at 4 k-points): 15 s on 4 vCPUs (AMD EPYC).", "Together these used 11 vCPU-minutes."]}}